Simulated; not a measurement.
{"material": "Fm-3m TaC(100) on Fm-3m TaN(100)", "family": "joints between two conductors", "design": {"substrate": "TaN Fm-3m", "film": "TaC", "fit": 1}, "method": "One abrupt interface between two stoichiometric slabs in vacuum, at 0 K, with the film strained to the substrate. Indices are on the axes of each space group's standard setting. Each crystal was relaxed beforehand in r²SCAN+rVV10 in VASP. The learned potential PET-MAD ranked its faces and endings, and with D3 chose the arrangement, and but for magnetic metals and some other magnets set the film's thinning and inner displacements and each slab's far face, which DFT holds as they are. r²SCAN+rVV10 in our DFT code (PAW, 480 eV, dipole correction) relaxed up to 6 Å on each side of the interface, and the same atoms of each slab alone, for up to three pairs of endings. The values are those of the pair with the highest work of separation less the cost of its two cuts, which is the potential's less what the bare slabs gain in DFT.", "check_against_measurements": {"summary": "The works were compared with published values for 30 pairs. The 6 pairs of solid elements, whose values rest on estimated surface energies, were 0.27 J/m² off (root mean square), but the 24 of a metal on a carbide, nitride or boride, mostly measured as liquid drops and then raised by 28% (the median by which the solid metals' calculated surface energies exceed their liquids' measured surface tensions), were 1.3 J/m² too high on average, and their differences hardly beat predicting none (1.15 against 1.26 J/m²). The work functions of 41 faces, nearly all of elements, were 0.31 eV off, and 0.11 eV too low on average. Works between other compounds, and the distance, are unchecked. About a fifth of the library was added after this comparison: most of its magnets, ordered alloys and semimetals, every crystal of over 24 atoms, and those with Pr, Nd or a noble gas.", "properties": {"work of separation": {"bar": "missed, with an error in a change of 1.18 J/m², against a bar of 0.45 and 1.44 for predicting no change", "least_change_taken_as_resolved": "1.45 J/m²"}, "contact potential": {"bar": "missed, with an error in a change of 0.41 eV, against a bar of 0.30 and 0.82 for predicting no change", "least_change_taken_as_resolved": "0.45 eV"}}}, "warnings": ["Nothing tests how far the two crystals would react in time, or whether this interface could be grown. Other faces, endings or oxygen contents can give very different values."], "caution": "Some of these results are doubtful; see the notes after them.", "substrate": {"formula": "TaN", "space_group": "Fm-3m", "lattice_lengths_A": [4.389, 4.389, 4.389], "face": "(100)", "cells_in_the_ending": 1, "outer_planes_before_relaxing": "TaN, TaN at 2.2 Å", "on_the_relaxed_bare_face": "each element's outermost atom lies at a depth of 0.0 Å for N and 0.4 Å for Ta", "bare_work_function_eV": 3.12}, "film": {"formula": "TaC", "space_group": "Fm-3m", "lattice_lengths_A": [4.455, 4.455, 4.455], "face": "(100)", "cells_in_the_ending": 1, "outer_planes_before_relaxing": "TaC, TaC at 2.2 Å", "on_the_relaxed_bare_face": "each element's outermost atom lies at a depth of 0.0 Å for C and 0.2 Å for Ta", "note": "The lattice lengths are the unstrained crystal's, and the bare levels the strained film's.", "bare_work_function_eV": 3.62}, "fit": "1 cell of TaC(100) on 1 of TaN(100), with [01-1] along [011], in 9.6 Å² and 24 atoms; the film is strained by −1.5% and −1.5% in the plane and +0.6% along its normal", "values": {"work_of_separation_J_per_m2": 3.56, "shortest_distance_across_A": 2.23, "contact_potential_eV": 0.49}, "standard_errors": {}, "definitions": {"work_of_separation_J_per_m2": "The energy to part the interface into two relaxed slabs, with the film still strained.", "shortest_distance_across_A": "The shortest distance between an atom of the substrate and one of the film.", "contact_potential_eV": "The film's work function less the substrate's, on the bare faces that join."}, "search": ["the learned potential PET-MAD, with D3's dispersion, relaxed 32 placings, and has a work of separation of 3.29 J/m² for this one", "TaN ends, before relaxing and in one cell of its face, in TaN, TaN at 2.2 Å", "TaC ends, before relaxing and in one cell of its face, in TaC, TaC at 2.2 Å"], "other_endings": [], "bonding": "shortest distance across 2.23 Å (Ta–N, the film's atom first); contacts within 1.17 times their covalent radii and 0.7 Å of both atoms' shortest: Ta–N 10.4 per nm² at 2.23 Å, C–Ta 10.4 per nm² at 2.25 Å", "structure": {"cell_A": [[3.103, 0.0, 0.0], [0.0, 3.103, 0.0], [0.0, 0.0, 38.4]], "symbols": "Ta N Ta N Ta N Ta N Ta N Ta N Ta C Ta C Ta C Ta C Ta C Ta C", "substrate_atoms": 12, "positions_from_the_learned_potential_A": [[1.27, 1.45, 7.13], [2.83, 3.0, 6.77], [2.87, 3.02, 9.06], [1.31, 1.48, 9.31], [1.26, 1.46, 11.52], [2.8, 3.01, 11.31], [2.92, 3.05, 13.52], [1.37, 1.5, 13.81], [1.35, 1.49, 16.04], [2.9, 3.03, 15.73], [2.93, 0.04, 18.05], [1.39, 1.6, 18.23], [2.94, 0.04, 31.39], [1.38, 1.59, 31.63], [1.38, 1.59, 29.25], [2.93, 0.04, 29.33], [2.93, 0.04, 27.07], [1.38, 1.59, 27.07], [1.38, 1.59, 24.85], [2.93, 0.04, 24.82], [2.93, 0.04, 22.56], [1.38, 1.59, 22.64], [1.38, 1.59, 20.48], [2.93, 0.04, 20.29]], "relaxed_positions_A": [[1.27, 1.45, 7.13], [2.83, 3.0, 6.77], [2.87, 3.02, 9.06], [1.31, 1.48, 9.31], [1.26, 1.46, 11.52], [2.8, 3.01, 11.31], [3.1, 3.22, 13.5], [1.54, 1.66, 13.81], [1.45, 1.58, 16.01], [3.01, 3.14, 15.73], [3.14, 0.19, 18.05], [1.59, 1.75, 18.22], [3.12, 0.18, 31.37], [1.57, 1.73, 31.61], [1.57, 1.73, 29.23], [3.12, 0.18, 29.31], [3.12, 0.18, 27.05], [1.57, 1.73, 27.05], [1.57, 1.73, 24.78], [3.12, 0.18, 24.85], [3.12, 0.18, 22.62], [1.57, 1.73, 22.59], [1.57, 1.73, 20.46], [3.12, 0.18, 20.3]], "largest_force_eV_per_A": 0.077}, "notes_on_the_results": {"warnings": ["In the joined cell, through much of the slab of TaN, some distances between neighbours have changed by about 0.3 Å beyond any strain, so it may no longer have the structure that is named."]}, "run_times": ["structure search with the learned potential PET-MAD and D3 (24 atoms): 61 s on 16 vCPUs (AMD EPYC).", "r²SCAN+rVV10 relaxation of a slab in our DFT code, 3 runs (12 to 24 atoms): 18 to 95 s each on 16 vCPUs (AMD EPYC).", "r²SCAN+rVV10 single point of a slab in our DFT code, 3 runs (12 to 24 atoms): 7 to 32 s each on 16 vCPUs (AMD EPYC, Intel Xeon)."]}